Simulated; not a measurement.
{"formula": "Zn2FeV3O8", "space_group": "R-3m", "property": "infrared spectrum", "method": {"name": "r²SCAN+U (U = 2.5 eV on Fe and 1 eV on V), from the harmonic vibrations at Γ and the Born charges, with those charges from Berry phases, and with the electronic permittivity in HSE06", "program": "dft", "known_error": "In our tests of r²SCAN on 200 measured infrared and Raman lines of 41 crystals, half of the frequencies were within 1.6% and nine in ten within 7%, soft ones worst, but no intensity was compared with a measurement; none of those tests was on a magnet."}, "notes": ["In our tests HSE06's electronic permittivity was 5% below the measured one in MnO, and 7 to 25% below PBEsol+U's in four oxides.", "By symmetry, the optical modes are 4A1g + 5Eg, seen in Raman spectra alone; 6A2u + 8Eu, seen in infrared spectra alone; and 2A1u + A2g, seen in neither.", "Only a few kinds of bond are examined in naming a mode's motion, so it may also stretch others.", "The lines are at their harmonic, transverse frequencies. Stability away from Γ wasn't calculated. Intensities are areas, averaged over directions and for a mole of the formula as it's written. A relative one has the largest as 100, and is null where symmetry forbids the line. Brackets give the direction of the field that is absorbed. Only the main shares of the kinetic energy are given.", "The remaining notes are on the crystal's structure and ground state.", "In our tests on oxides, the gap in r²SCAN with a U missed measured ones by 0.5 eV on average, and was about as often too wide as too narrow.", "r²SCAN+U can choose the wrong magnetic order, or give one to a crystal that really has none."], "values": {"infrared_active_lines": 14, "strongest_line_cm-1": 422, "its_intensity_km_per_mol": 4518, "total_intensity_km_per_mol": 10552, "highest_polar_longitudinal_frequency_cm-1": 689, "lines": [{"frequency_cm-1": 146, "symmetry": "A2u (∥ c)", "relative_intensity": 0, "raman_active": false, "kinetic_energy": "Zn 47%, Fe 37%"}, {"frequency_cm-1": 160, "symmetry": "Eu (⊥ c)", "relative_intensity": 2, "raman_active": false, "kinetic_energy": "V 40%, Fe 37%"}, {"frequency_cm-1": 175, "symmetry": "Eu (⊥ c)", "relative_intensity": 3, "raman_active": false, "kinetic_energy": "Zn 37%, V 35%, O 17%"}, {"frequency_cm-1": 175, "symmetry": "A1g", "relative_intensity": null, "raman_active": true, "kinetic_energy": "Zn 97%"}, {"frequency_cm-1": 179, "symmetry": "A1u", "relative_intensity": null, "raman_active": false, "kinetic_energy": "V 81%, O 19%"}, {"frequency_cm-1": 181, "symmetry": "Eg", "relative_intensity": null, "raman_active": true, "kinetic_energy": "Zn 94%"}, {"frequency_cm-1": 240, "symmetry": "Eu (⊥ c)", "relative_intensity": 5, "raman_active": false, "kinetic_energy": "V 68%, Fe 25%"}, {"frequency_cm-1": 300, "symmetry": "A2u (∥ c)", "relative_intensity": 20, "raman_active": false, "kinetic_energy": "Fe 35%, V 26%, Zn 23%"}, {"frequency_cm-1": 343, "symmetry": "Eu (⊥ c)", "relative_intensity": 6, "raman_active": false, "kinetic_energy": "V 53%, O 20%, Zn 18%"}, {"frequency_cm-1": 345, "symmetry": "Eg", "relative_intensity": null, "raman_active": true, "kinetic_energy": "O 100%"}, {"frequency_cm-1": 384, "symmetry": "A2u (∥ c)", "relative_intensity": 12, "raman_active": false, "kinetic_energy": "V 64%, O 23%"}, {"frequency_cm-1": 392, "symmetry": "Eg", "relative_intensity": null, "raman_active": true, "kinetic_energy": "O 100%", "motion": "stretches V–O"}, {"frequency_cm-1": 404, "symmetry": "Eu (⊥ c)", "relative_intensity": 24, "raman_active": false, "kinetic_energy": "O 77%, V 22%", "motion": "stretches V–O"}, {"frequency_cm-1": 405, "symmetry": "A1u", "relative_intensity": null, "raman_active": false, "kinetic_energy": "O 81%, V 19%", "motion": "stretches V–O"}, {"frequency_cm-1": 422, "symmetry": "Eu (⊥ c)", "relative_intensity": 100, "raman_active": false, "kinetic_energy": "O 65%, V 32%", "motion": "stretches V–O"}, {"frequency_cm-1": 455, "symmetry": "Eg", "relative_intensity": null, "raman_active": true, "kinetic_energy": "O 96%", "motion": "stretches Zn–O and V–O"}, {"frequency_cm-1": 469, "symmetry": "A2u (∥ c)", "relative_intensity": 26, "raman_active": false, "kinetic_energy": "O 53%, V 46%", "motion": "stretches V–O"}, {"frequency_cm-1": 475, "symmetry": "A1g", "relative_intensity": null, "raman_active": true, "kinetic_energy": "O 98%"}, {"frequency_cm-1": 477, "symmetry": "Eu (⊥ c)", "relative_intensity": 1, "raman_active": false, "kinetic_energy": "O 98%", "motion": "stretches V–O"}, {"frequency_cm-1": 563, "symmetry": "A1g", "relative_intensity": null, "raman_active": true, "kinetic_energy": "O 99%"}, {"frequency_cm-1": 568, "symmetry": "Eu (⊥ c)", "relative_intensity": 19, "raman_active": false, "kinetic_energy": "O 79%, V 17%", "motion": "stretches V–O and Zn–O"}, {"frequency_cm-1": 579, "symmetry": "Eg", "relative_intensity": null, "raman_active": true, "kinetic_energy": "O 99%", "motion": "stretches V–O and Zn–O"}, {"frequency_cm-1": 598, "symmetry": "A2u (∥ c)", "relative_intensity": 14, "raman_active": false, "kinetic_energy": "O 78%, V 20%", "motion": "stretches V–O and Zn–O"}, {"frequency_cm-1": 640, "symmetry": "A2u (∥ c)", "relative_intensity": 0, "raman_active": false, "kinetic_energy": "O 92%", "motion": "stretches Zn–O and V–O"}, {"frequency_cm-1": 675, "symmetry": "A1g", "relative_intensity": null, "raman_active": true, "kinetic_energy": "O 100%", "motion": "stretches Zn–O and V–O"}, {"frequency_cm-1": 696, "symmetry": "A2g", "relative_intensity": null, "raman_active": false, "kinetic_energy": "O 100%", "motion": "stretches V–O"}]}, "structure": {"cell": {"a": 5.951, "c": 14.595}, "sites": [["Zn", "6c", 0, 0, 0.3758], ["Fe", "3a", 0, 0, 0], ["V", "9d", 0.5, 0, 0.5], ["O", "6c", 0, 0, 0.2387], ["O", "18h", 0.1539, 0.8461, 0.0867]], "relaxed_in": "r²SCAN+U (U = 2.5 eV on Fe and 1 eV on V)", "starting_structure": "a guess, made by putting other elements into another crystal's structure, and relaxing or resizing it with learned potentials"}, "ground_state": {"method": "r²SCAN+U", "program": "dft", "energy_above_hull_meV_per_atom": 1, "magnetic_order": "ferrimagnetic"}, "notes_on_the_results": {"notes": ["The Born charges, as means over directions and each element's atoms, are 2.33 for Zn, 4.18 for Fe, 3.01 for V and −2.24 for O. A line's dipole needn't follow from the mean Born charges, since their principal values run from 3.35 to 5.85 for Fe and from 2.17 to 4.16 for V."]}, "run_times": {"this_property": ["r²SCAN+U finite-difference Γ-point phonons with their ground state (14 atoms, 196 k-points, spin-polarised): 5.7 min on 16 vCPUs (Intel Xeon).", "r²SCAN+U single point with Berry-phase polarisation, 12 runs (14 atoms, 7×7×7 k-mesh, spin-polarised): 7 s to 2.5 min each on 16 vCPUs, summing to 12 min.", "HSE06 single point (14 atoms, 4×4×4 k-mesh, spin-polarised): 92 s on 16 vCPUs (Intel Xeon).", "HSE06 DFPT permittivity and Born charges with their ground state (14 atoms, 4×4×4 k-mesh, further k-points of its own for the field's response, spin-polarised): 4.8 min on 32 vCPUs (Intel Xeon).", "Together these used 7.6 vCPU-hours."]}}